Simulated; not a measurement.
{"formula": "Li11Co2O8", "space_group": "Pmm2", "property": "band gap", "method": {"name": "HSE06, without phonons or spin–orbit coupling", "program": "dft", "known_error": "In our tests on 44 magnetic insulators of 3d metals, HSE06 missed the measured gap, mostly an edge of absorption, by 0.7 eV on average, and was usually too wide."}, "notes": ["Whether the gap is direct is judged in the zone of the magnetic cell, which is twice as large as the crystal's primitive cell and folds its bands.", "The remaining notes are on the crystal's structure and ground state.", "r²SCAN+U can choose the wrong magnetic order, or give one to a crystal that really has none."], "values": {"band_gap_eV": 2.15, "gap_type": "indirect", "least_direct_gap_eV": 2.19, "sizes_of_the_largest_moments_within_atomic_spheres_μB": {"Co": 2.87, "O": 0.22}}, "structure": {"cell": {"a": 6.45, "b": 6.488, "c": 4.631}, "sites": [["Li", "1a", 0, 0, 0], ["Li", "1a", 0, 0, 0.4899], ["Li", "1d", 0.5, 0.5, 0.5997], ["Li", "4i", 0.2464, 0.297, 0.0383], ["Li", "4i", 0.2869, 0.2119, 0.5368], ["Co", "1b", 0, 0.5, 0.5458], ["Co", "1c", 0.5, 0, 0.0347], ["O", "2e", 0.2362, 0, 0.2564], ["O", "2f", 0.2494, 0.5, 0.3526], ["O", "2g", 0, 0.2447, 0.7535], ["O", "2h", 0.5, 0.2536, 0.8077]], "relaxed_in": "r²SCAN+U (U = 2.3 eV on Co)", "starting_structure": "a calculated one from the Open Quantum Materials Database"}, "ground_state": {"method": "r²SCAN+U", "program": "dft", "energy_above_hull_meV_per_atom": 35, "band_gap_eV": 1.02, "magnetic_order": "antiferromagnetic", "kind_of_order_is_decided_in_this_method": false}, "run_times": {"this_property": ["HSE06 single point with band energies (42 atoms, 3×3×3 k-mesh, bands at 6 k-points, spin-polarised): 5.5 min on 16 vCPUs (Intel Xeon)."]}}